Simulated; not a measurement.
{"fragment": "Cl", "formula": "Cl", "covered_by": "Cl*, 14 in the cell, or 8.8 a nm²", "face": "MnP-type RhSi(011)", "about": "Part of a network of reactions for the thermal atomic layer deposition of RhSi on itself. The slab was cut from the crystal at rev-vdW-DF2's lattice (a = 5.570, b = 3.107, c = 6.393 Å), and is 7.0 Å thick, with its lowest 50% of atoms held and Si outermost. In rev-vdW-DF2 it had the lowest surface energy of 38 endings of 9 low-index faces that aren't polar, each in its smallest cell, at chemical potentials midway between those of the film's equilibria with its two neighbouring solids. In rev-vdW-DF2's tests of this slab with Cl, CO and an adatom, a finer k-mesh than the energies' moved an energy of adsorption by up to 0.02 eV (1.2%), and more held layers by 0.05 eV (3.8%), where the percentages are of those energies' mean size. The film is taken to be this form of the crystal, though it may grow in another, or be amorphous.", "method": "Plane-wave PAW DFT in our DFT code. rev-vdW-DF2 made the structures and vibrations, from starts that learned potentials proposed, and r²SCAN+rVV10, optB88-vdW and RPBE are single points on those structures. optB88-vdW is close kin to rev-vdW-DF2, so their agreement shows little. RPBE has no dispersion, so it binds large fragments too weakly, to the slab and to each other. A star marks what is adsorbed. Energies are electronic, with no zero-point energy unless they say so. PET-MAD ran with D3 dispersion. The slab is Rh48Si48, with its lowest 48 atoms held, in a cell of 1.58 nm² by 22.5 Å, with a dipole correction. Its k-mesh is 2×2 shifted for structures and 2×2 shifted for energies, which are extrapolated from a Gaussian smearing of 0.2 eV. Each energy had a search for lower electronic states. rev-vdW-DF2's also tested for a magnet, and the other methods have spin only where it found one. In a bond or a structure the slab's atoms are marked (s) and the layer's (l), and z is from the slab's highest atom under the layer alone. Atoms count as bonded within 1.22 times the sum of their covalent radii plus 0.1 Å, and hollows of different stacking aren't told apart. Wavenumbers are with the slab held still, so by the reduced mass the stretch of a bond to one of its atoms is too low, by up to about half where that atom is much the lighter. The layer is held still too, so the stretch of a heavy atom's bond to one of its light atoms can be several times too low. The layer's copies are spectators, and whatever the equation names is added to them. Every structure has that same count, which stay whole on the slab but are arranged anew, and its energy is taken against the layer alone, as its own search arranged it, which needn't be the lowest way. What is added can squeeze the spectators into the rest of a small cell, which can cost more than on a wide face at this coverage. Only a metal atom that is added, bare or in a complex, may bond to spectators, and not if one of its ligands is their like. Any other bond to one counts as another species, and so as another step. Whether such a layer would form, or last at a process's temperature, isn't tested here.", "the_layer_alone_in_rev-vdW-DF2": {"copies_by_their_bonds": {"Cl to 1 Si": 8, "Cl to 2 Rh": 6}}, "known_errors": ["Against 9 binding energies of H, O and small molecules on Ru, Rh and Ir, derived from measurements, the mean absolute error was 0.33 eV (29% of the mean size) in rev-vdW-DF2, 0.49 (43%) in r²SCAN+rVV10, 0.33 (29%) in optB88-vdW and 0.29 (25%) in RPBE. In rev-vdW-DF2, all of them were too strong. RPBE's error is mostly that of NH₃ and two alkanes, which it binds too weakly or not at all. In rev-vdW-DF2, 7 differences between them of over 0.2 eV (0.61 on average) were 25% off, and 100% had the right sign. So rev-vdW-DF2 missed our pass mark (0.2 eV and 25%, with differences under 50% off and 85% right in sign). Trends between faces are barely tested. No measured case had a halogen, a precursor or a large ligand, or was on Mo or a compound.", "That check is of clean faces. Among spectators only two values were checked, water's binding among O on Ru and CO's barrier to burning among O on Rh (with 0.44 of a layer, against the measured 0.5), and the mean absolute error was 0.18 eV (20% of the mean size) in rev-vdW-DF2, 0.33 (37%) in r²SCAN+rVV10, 0.18 (21%) in optB88-vdW and 0.27 (30%) in RPBE. These are too few for a pass.", "A lower arrangement may exist. A fragment that is no step's reactant has seldom had such a start.", "Of 161 random states and tops on covered faces, a search twice as long from another seed found one lower by over 0.1 eV for 29 (18%), by 1.12 eV at most, and only a higher one for 25. It found one for 1 of the 2 that had none.", "In 14 random cases with no spin in the narrower cells, VASP's r²SCAN+rVV10 gave the saddles' heights over their two ends within 0.008 eV of this program's on average (1.0% of their mean size), and 0.04 eV at worst."], "search": "The learned potential PET-MAD relaxed 60 starts, and then 32 changes to the lowest. Another learned potential relaxed the lowest again. DFT relaxed 3 of the proposed structures.", "reaction": "Cl(g) → Cl*", "its_energy_eV": {"covered": {"rev-vdW-DF2": -2.74, "r²SCAN+rVV10": -2.77, "optB88-vdW": -2.68, "RPBE": -1.83, "range": "0.94 eV, 38% of their mean size (0.09 eV without RPBE)", "signs": "agree"}, "clean": {"rev-vdW-DF2": -3.63, "r²SCAN+rVV10": -3.73, "optB88-vdW": -3.63, "RPBE": -3.3}}, "rise_from_the_clean_face_eV": {"rev-vdW-DF2": 0.89, "r²SCAN+rVV10": 0.96, "optB88-vdW": 0.95, "RPBE": 1.47, "range": "0.58 eV, 54% of their mean size (0.07 eV without RPBE)", "signs": "agree"}, "in_rev-vdW-DF2": {"bonded": "Cl to 2 Rh", "bonded_on_the_clean_face": "Cl to 1 Si", "bonds_to_the_slab_Å": {"Cl1–Rh(s)": [2.44, 2.46]}, "bader_charge_e": -0.36, "work_function_eV": {"the_layer_alone": 6.07, "with_it": 6.07}, "wavenumbers_cm-1": "123 190 262", "to_the_nearest_spectators_Å": ["Cl1–Cl(l) 3.21", "Cl1–Cl(l) 3.46", "Cl1–Cl(l) 3.48"], "structure_Å": "Cl1 0.00 0.00 1.03; Rh(s) 1.25 -0.38 -1.05; Rh(s) -1.37 0.66 -0.87; Cl(l) 1.15 -2.82 2.05; Cl(l) -1.37 3.01 2.04; Cl(l) 3.33 0.05 2.04"}, "run_times": ["a search for a fragment's layers with the learned potential PET-MAD (116 atoms): 2,883 s on 16 vCPUs (AMD EPYC).", "anneals by molecular dynamics, and relaxations with a learned potential, and not DFT (110 atoms): 41 s on one shared H100.", "relaxations with a learned potential, and not DFT, 2 runs (110 to 111 atoms): 1 s each on one shared H100.", "rev-vdW-DF2 relaxation of a slab in our DFT code, 7 runs (110 to 111 atoms): 66 to 556 s each on 16 vCPUs (AMD EPYC, Intel Xeon).", "rev-vdW-DF2 single point on a slab in our DFT code, with a search for lower electronic states, 4 runs (110 to 111 atoms): 50 to 490 s each on 16 vCPUs (AMD EPYC, Intel Xeon).", "a search for a fragment's poses with the learned potential PET-MAD (97 atoms): 72 s on 16 vCPUs (AMD EPYC).", "a search for a fragment's poses among spectators with the learned potential PET-MAD (111 atoms): 308 s on 16 vCPUs (Intel Xeon).", "r²SCAN+rVV10 single point on a slab in our DFT code, with a search for lower electronic states, 2 runs (110 to 111 atoms): 178 to 246 s each on 16 vCPUs (AMD EPYC).", "optB88-vdW single point on a slab in our DFT code, with a search for lower electronic states, 2 runs (110 to 111 atoms): 42 to 51 s each on 16 vCPUs (AMD EPYC).", "RPBE single point on a slab in our DFT code, with a search for lower electronic states, 2 runs (110 to 111 atoms): 32 to 52 s each on 16 vCPUs (AMD EPYC, Intel Xeon).", "rev-vdW-DF2 force constants of an adsorbate by finite differences in our DFT code (111 atoms): 219 s on 16 vCPUs (AMD EPYC)."]}